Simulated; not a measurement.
{"formula": "Bi2S3", "space_group": "C2/m", "property": "large polarons", "method": {"name": "r²SCAN+rVV10, by Fröhlich's model and Feynman's solution of it, from the band masses, the Born charges and the vibrations at Γ, with the response to a field in r²SCAN", "program": "dft", "known_error": "In our tests on six simple semiconductors and halides, the electrons' coupling lay within 20% of the value that follows from measurements in five (listed by Devreese, arXiv:cond-mat/0004497) and was half of it in CuCl (whose measured phonon we took from memory), and holes, edges of d or f bands and compounds of Pb, Bi or Po weren't tested."}, "notes": ["Spin–orbit coupling is left out. Where an edge is made of the levels of Bi, other than s levels, it can change that carrier's mass severalfold, and the other values change with the mass.", "Masses are in electron masses, at the polar phonons' energy from each band edge, and α is the Fröhlich coupling. The model leaves out short-range forces, which can trap a carrier whatever its α.", "Here k is in the reciprocal vectors of the cell that is given.", "The remaining notes are on the crystal's structure and ground state.", "Without spin–orbit coupling, the gap in r²SCAN+rVV10 of a compound of Pb, Bi or Po can be far wider than the real one, as it is in PbTe and Bi₂Te₃.", "With spin–orbit coupling a gap in r²SCAN+rVV10 is usually too narrow, so it needn't be nearer the real one than the gap without."], "caution": "Some of these results are doubtful; see the notes after them.", "values": {"electron_frohlich_coupling": 1.14, "electron_polaron_binding_meV": 30, "electron_polaron_mass_m_e": 0.43, "hole_frohlich_coupling": null, "hole_polaron_binding_meV": null, "hole_polaron_mass_m_e": null, "mean_longitudinal_polar_phonon_meV": 26}, "structure": {"cell": {"a": 14.518, "b": 3.976, "c": 9.397, "beta": 95.62}, "sites": [["Bi", "4i", 0.1207, 0, 0.4892], ["Bi", "4i", 0.3171, 0, 0.8707], ["S", "4i", 0.135, 0, 0.9416], ["S", "4i", 0.2623, 0, 0.3412], ["S", "4i", 0.4606, 0, 0.6766]], "relaxed_in": "r²SCAN+rVV10", "starting_structure": "a guess, made by putting other elements into a known structure and scaling its cell"}, "ground_state": {"method": "r²SCAN+rVV10", "program": "dft", "energy_above_hull_meV_per_atom": 60, "magnetic_order": "none"}, "notes_on_the_results": {"notes": ["ε∞ is 10.51 and ε₀ is 47.6, and 1/ε∞ − 1/ε₀, as a mean over directions, is 0.0725. The longitudinal polar modes that screen most lie between 18 and 34 meV.", "Electrons, at a point near k = (0.53, 0, −0.42): the conductivity mass is 0.33, and α uses ⟨√m⟩² = 0.44. Summed over the polar modes, α is 1.14, and with a mean phonon of 26 meV the length √(ħ/2mω) is 18.5 Å. The polaron is bound by 29.6 meV, and its mass is 0.43. With the band's anisotropy, the coupling adds to the polaron's mass, to first order, as α = 1.34 would in a round band. By direction and band, the masses run from about 0.23 to 1.9 or more, so one mass stands for them only roughly. At 0.24 Å⁻¹ from this edge the band is still within 0.02 eV of it, where even the heaviest fitted mass would put it 0.12 eV away. So the band is flatter along that way than the model takes it to be, or has another valley there, and these carriers' values are rough. Another valley at a point near k = (1, 0.17, 0), 0.08 eV further from the gap, is left out.", "Holes, at a point near k = (0, 0.31, 0): the conductivity mass is 1.2, and α uses ⟨√m⟩² = 1.2. Summed over the polar modes, α is 1.84, and with a mean phonon of 27 meV the length √(ħ/2mω) is 10.8 Å. The polaron is bound by 50.3 meV, and its mass is 1.8. None of these numbers for the holes counts as a value, since in r²SCAN+rVV10 another valley at a point near k = (1, 0.17, 0), or a flat stretch of the band, lies within 0.05 eV of their edge, and the model leaves that out.", "Each band within 0.12 eV of an edge is calculated out to 0.4 Å⁻¹ from it, and interpolated smoothly between the calculated directions. The conductivity mass is from the carriers' mean squared speed in those bands, by Boltzmann's weights. Their kT is set to two fifths of the phonons' energy, so that a parabolic band's current would be carried at that energy.", "For the coupling and the range of masses, a band is taken as a parabola in each direction, which understates α and the polaron's mass where it flattens further out. Where it doesn't reach the phonons' energy, the parabola is fitted where it comes nearest to that, and is rough. In the coupling, a split-off band counts by its Boltzmann factor at 300 K, or is left out if it's over 0.04 eV away and flat in some direction. A polaron's mass is the conductivity mass times the factor that Feynman's whole solution gives for the ellipsoid that best fits its band.", "With so narrow a calculated gap, ε∞ and a light band's mass can be far off, and the polarons' values with them.", "The remaining notes are on the crystal's structure and ground state.", "The crystal's relaxation moved far from the starting structure.", "The crystal lies 60 meV per atom above another structure of this formula, a measured one (COD 9003474) in space group Pnma."]}, "run_times": {"this_property": ["r²SCAN+rVV10 finite-difference Γ-point phonons with their ground state (10 atoms, 60 k-points): 95 s on 16 vCPUs (Intel Xeon).", "r²SCAN DFPT permittivity and Born charges with their ground state (10 atoms, 60 k-points, 225-point k-mesh for the density and further k-points of its own for the field's response): 66 s on 16 vCPUs (AMD EPYC).", "r²SCAN+rVV10 single point with band energies, 2 runs (10 atoms, 40 k-points, bands at 197 k-points): 12 to 17 s each on 16 vCPUs (Intel Xeon).", "r²SCAN+rVV10 single point with band energies, 8 runs (10 atoms, 40 k-points): from 7 s (bands at 1 k-point) to 16 s (bands at 19 k-points) on 4 vCPUs (Intel Xeon), summing to 89 s.", "r²SCAN+rVV10 single point with band energies (10 atoms, 40 k-points, bands at 197 k-points): 21 s on 4 vCPUs (Intel Xeon).", "Together these used 58 vCPU-minutes."]}}